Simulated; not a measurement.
{"formula": "K2Sc2HfSe6", "space_group": "C2/m", "property": "orbital make-up of the electronic states", "method": {"name": "r²SCAN+rVV10, with Löwdin's projections of the states", "program": "our DFT code", "known_error": "In our tests on 61 crystals, our DFT code and VASP agreed within 0.05 eV on a centre and 1 point on a share nine times in ten, but another choice of orbitals often changes a share by 10 to 60% of itself, and typically moves a centre by 0.1 eV, or by 0.3 for an early metal's d and 0.7 for a metal's p."}, "notes": ["Our DFT code projects the states on free atoms' orbitals, made orthogonal by Löwdin's method, and our own script averages over energy, so counts and shares are approximate.", "A shell's centre is the mean energy of the middle 80% of its filled states, over all its element's atoms, and its marks are the means around their 10% and 90% points. Its count includes its share of the bonds, so a formally empty shell has one too.", "Energies are from the valence-band top, and states are counted down to −17 eV. A shell may have gaps between its marks, so its centre is a mean and needn't be a level. Weight in a distant band can pull a mark far out, and the centre too.", "The shares of the highest filled and the lowest empty state are means over any states that are degenerate with them. Those within 0.3 eV can differ, since a flatter band nearby can outweigh that state.", "The rest of the states lies in shells that aren't named, such as most elements' outer s, or in no orbital, as between the atoms. Most metals' empty p shells aren't projected on, so their neighbours' counts and shares take in part of that weight.", "The d shell of Sc is wide enough to take in part of the neighbours' states, so its weight in the filled states can be too high.", "These states are calculated without spin–orbit coupling, which would split Hf 5d and Se 4p.", "The remaining notes are on the crystal's structure and ground state.", "The gap in r²SCAN+rVV10 is typically 20 to 30% too narrow, by our tests.", "With spin–orbit coupling a gap in r²SCAN+rVV10 is usually too narrow, so it needn't be nearer the real one than the gap without."], "structure": {"cell": {"a": 6.722, "b": 11.627, "c": 8.03, "beta": 106.42}, "sites": [["K", "4g", 0, 0.1678, 0], ["Sc", "4h", 0, 0.3328, 0.5], ["Hf", "2c", 0, 0, 0.5], ["Se", "4i", 0.2645, 0, 0.3044], ["Se", "8j", 0.232, 0.1636, 0.6965]], "relaxed_in": "r²SCAN+rVV10", "starting_structure": "a calculated one from the Alexandria database"}, "values": {"filled_shells": {"K 3p": {"electrons_per_atom": 6.0, "centre_eV": -13.73, "lower_mark_eV": -13.9, "upper_mark_eV": -13.4}, "Sc 3d": {"electrons_per_atom": 1.6, "centre_eV": null, "lower_mark_eV": null, "upper_mark_eV": -1.3}, "Hf 5d": {"electrons_per_atom": 2.6, "centre_eV": null, "lower_mark_eV": null, "upper_mark_eV": -1.8}, "Se 4p": {"electrons_per_atom": 4.8, "centre_eV": -2.2, "lower_mark_eV": -3.6, "upper_mark_eV": -0.9}}, "shares_within_0.3_eV_of_the_valence_band_top_percent": {"Se 4p": 94, "Sc 3d": 3, "Hf 5d": 1, "the rest": 2}, "shares_within_0.3_eV_of_the_conduction_band_bottom_percent": {"Sc 3d": 53, "Hf 5d": 28, "Se 4p": 10, "the rest": 9}, "shares_of_the_highest_filled_state_percent": {"Se 4p": 99, "the rest": 1}, "shares_of_the_lowest_empty_state_percent": {"Sc 3d": 52, "Hf 5d": 28, "Se 4p": 10, "the rest": 10}}, "ground_state": {"method": "r²SCAN+rVV10", "program": "our DFT code", "energy_above_hull_meV_per_atom": 0, "magnetic_order": "none"}, "notes_on_the_results": {"notes": ["Part of Sc 3d lies far down, among the s bands, which pull its lower mark down to −8.2 eV, and can pull its centre too, which comes out at −2.39 eV, so neither is given as a value.", "Part of Hf 5d lies far down, among the s bands, which pull its lower mark down to −10.5 eV, and can pull its centre too, which comes out at −3.36 eV, so neither is given as a value.", "The highest energy at which K 3p holds most of the states is −13.58 eV, and the next band begins 0.35 eV above that."]}, "run_times": {"this_property": ["Our DFT code, r²SCAN+rVV10 single point with density of states (11 atoms, 100 k-points, 800-point k-mesh for the density of states): 32 s on 16 vCPUs (AMD EPYC)."]}}